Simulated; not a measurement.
{"formula": "Sr5(BO3)3Cl", "space_group": "C222_1", "property": "relaxed structure and formation energy", "method": {"name": "r²SCAN", "program": "dft", "known_error": "On oxides and halides in our tests, it missed measured formation enthalpies by 0.07 eV per atom and volumes by 1% on average. Its competing phases and elements may have used any of our builds. Put on one zero, their energies agreed within 0.13 meV per atom in nine of ten, but about one magnetic run in fifty ended in another state."}, "notes": ["A learned potential took the relaxation's first steps, and DFT finished it. No distortion of lower symmetry was looked for, except any that an order of spins or orbitals brings, so the crystal may be unstable against one.", "The hull is built from a list of measured and predicted phases of these elements, in the same method. Most of those were relaxed by a learned potential and then loosely by DFT, which in a few left the potential's cell as it was.", "A label such as Sr1 counts that element's sites, in the structure's order.", "Our list of phases has no other structure of this formula, so none was compared.", "The gap in r²SCAN is typically 20 to 30% too narrow, by our tests."], "structure": {"cell": {"a": 10.015, "b": 14.205, "c": 7.429}, "sites": [["Sr", "4a", 0.2391, 0, 0], ["Sr", "4b", 0, 0.3655, 0.25], ["Sr", "4b", 0, 0.6378, 0.25], ["Sr", "8c", 0.1333, 0.1284, 0.5633], ["B", "4a", 0.6298, 0, 0], ["B", "8c", 0.1971, 0.212, 0.971], ["O", "4a", 0.4909, 0, 0], ["O", "8c", 0.1178, 0.1471, 0.8852], ["O", "8c", 0.1459, 0.2994, 0.0135], ["O", "8c", 0.1703, 0.3097, 0.5105], ["O", "8c", 0.1957, 0.4997, 0.1624], ["Cl", "4b", 0, 0.0528, 0.25]], "relaxed_in": "r²SCAN", "before_relaxation": {"source": "a measured one from the Crystallography Open Database", "space_group": "C222_1", "cell": {"a": 10, "b": 14.202, "c": 7.421}, "sites": [["Sr", "4a", 0.2395, 0, 0], ["Sr", "4b", 0, 0.3651, 0.25], ["Sr", "4b", 0, 0.6385, 0.25], ["Sr", "8c", 0.1327, 0.1286, 0.5629], ["B", "4a", 0.626, 0, 0], ["B", "8c", 0.198, 0.211, 0.969], ["O", "4a", 0.492, 0, 0], ["O", "8c", 0.1183, 0.1472, 0.883], ["O", "8c", 0.1447, 0.3007, 0.014], ["O", "8c", 0.1712, 0.3089, 0.509], ["O", "8c", 0.1969, 0.4995, 0.163], ["Cl", "4b", 0, 0.0532, 0.25]]}}, "values": {"formation_energy_eV_per_atom": -3.085, "energy_above_hull_meV_per_atom": 0, "cohesive_energy_eV_per_atom": 6.11, "band_gap_eV": 4.59, "gap_is_direct": false, "least_direct_gap_eV": 4.7, "density_g_per_cm3": 4.09, "volume_Å3_per_atom": 14.68, "magnetic_order": "none", "dimensions_of_bonding": 3, "is_polar": false, "nearest_neighbours_Å": {"B–O": 1.37, "Sr–O": 2.41, "Sr–Cl": 2.89}, "neighbours": {"Sr1": "7 O at 2.52 to 2.85 Å and 2 Cl at 3.12 Å", "Sr2 and Sr3": "8 O at 2.47 to 2.85 Å [more O from 3.43 Å]", "Sr4": "6 O (5 at 2.41 to 2.63 and 1 at 3.01 Å) and 2 Cl at 2.89 and 3.21 Å", "B1 and B2": "3 O at 1.37 to 1.40 Å", "O1 and O5": "1 B at 1.38 to 1.39 Å and 5 Sr at 2.52 to 3.01 Å", "O2 and O3": "1 B at 1.37 to 1.38 Å and 3 Sr at 2.41 to 2.60 Å", "O4": "1 B at 1.40 Å and 4 Sr at 2.58 to 2.85 Å", "Cl": "6 Sr (2 at 2.89, 2 at 3.12 and 2 at 3.21 Å)"}, "shortest_distances_of_other_pairs_Å": {"Sr–B": 2.92, "Sr–Sr": 3.71}, "lowest_mixture_of_other_formulas": [{"formula": "Sr3(BO3)2", "space_group": "R-3c", "share_of_atoms": 0.611, "formation_energy_eV_per_atom": -3.097, "structure_is_from": "the Materials Project"}, {"formula": "Sr2(BO3)Cl", "space_group": "P2_1/c", "share_of_atoms": 0.389, "formation_energy_eV_per_atom": -3.063, "structure_is_by_analogy": true}], "energy_above_that_mixture_meV_per_atom": -1}, "measured": ["Measured at an unlisted temperature: a = 10.000 Å, b = 14.202 Å and c = 7.421 Å (Alekel and Keszler, Acta Crystallographica C, 1992; COD 2000657). The relaxed volume is 0.3% larger. In the measured cell, the relaxed fractional coordinates put every atom within 0.04 Å of its measured place.", "Measured: volume 14.64 Å³/atom (diffraction)."], "notes_on_the_results": {"notes": ["Through its 7 O and 2 Cl, Sr1 shares faces with 8 Sr, edges with 2 Sr and 2 B, and corners with 4 Sr and 3 B. Through their 8 O, Sr2 and Sr3 each share faces with 5 Sr, edges with 2 Sr and 2 B, and corners with 6 Sr and 4 B. Through its 6 O and 2 Cl, Sr4 shares faces with 4 Sr, edges with 3 Sr and 2 B, and corners with 8 Sr and 2 B. Through its 3 O, B1 shares edges with 6 Sr, and corners with 3 Sr. Through its 3 O, B2 shares edges with 2 Sr, and corners with 6 Sr.", "The formation energy is relative to fcc Sr (ferromagnetic in r²SCAN, unlike the real metal; the moments lower that metal by about 8 meV per Sr atom), α-rhombohedral B, O₂ molecules and Cl₂ molecules.", "The relaxed crystal is itself among the listed phases, one from the Materials Project, and the Materials Project or the COD lists a sample in its space group.", "No moments survive from a start with parallel spins.", "The band gap is indirect, from the zone-boundary point k = (0.5, 0.5, 0) to Γ. The least direct gap lies at Γ. Here k is in the reciprocal axes of the conventional cell."]}, "run_times": {"relaxation_and_ground_state": ["The learned potential PET-MAD, first guess at the structure, which DFT may not use (36 atoms): 15 s on 4 vCPUs (Intel Xeon).", "r²SCAN single point, 2 runs (36 atoms): 21 s (3×3×3 k-mesh, spin-polarised) and 26 s (72 k-points) on 16 vCPUs (AMD EPYC).", "r²SCAN relaxation (36 atoms, 3×3×3 k-mesh, 5 steps): 22 s on 16 vCPUs (AMD EPYC).", "r²SCAN single point with band energies, 2 runs (36 atoms, 3×3×3 k-mesh): 20 s (bands at 19 k-points) and 32 s (bands at 36 k-points) on 16 vCPUs (AMD EPYC).", "Together these used 33 vCPU-minutes."]}}